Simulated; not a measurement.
{"formula": "La2Y2Rh3", "space_group": "I2_13", "property": "relaxed structure and formation energy", "method": {"name": "r²SCAN", "program": "dft", "known_error": "On alloys and other crystals with few anions or none in our tests, it missed measured formation enthalpies by 0.05 eV per atom and volumes by 1.5% on average. Its competing phases and elements may have used any of our builds. Put on one zero, their energies agreed within 0.13 meV per atom in nine of ten, but about one magnetic run in fifty ended in another state."}, "notes": ["A learned potential took the relaxation's first steps, and DFT finished it. No distortion of lower symmetry was looked for, except any that an order of spins or orbitals brings, so the crystal may be unstable against one.", "The hull is built from a list of measured and predicted phases of these elements, in the same method. Most of those were relaxed by a learned potential and then loosely by DFT, which in a few left the potential's cell as it was.", "In our tests the cohesive energies of 22 transition metals missed by 0.4 eV per atom on average, and a compound carries its elements' errors in proportion.", "The states at the Fermi level are averaged over about 0.1 eV.", "The formation energy is relative to double hcp La, hcp Y (ferromagnetic in r²SCAN, unlike the real metal; the moments lower that metal by about 40 meV per Y atom) and fcc Rh.", "Our list of phases has no other structure of this formula, so none was compared."], "values": {"formation_energy_eV_per_atom": -0.755, "energy_above_hull_meV_per_atom": 10, "cohesive_energy_eV_per_atom": 5.39, "band_gap_eV": 0.0, "states_at_fermi_level_per_eV_per_atom": 0.55, "unenhanced_sommerfeld_coefficient_mJ_per_K2_per_mol_of_atoms": 1.3, "density_g_per_cm3": 7.46, "volume_Å3_per_atom": 24.3, "magnetic_order": "none", "dimensions_of_bonding": 3, "is_polar": false, "nearest_neighbours_Å": {"La–Rh": 2.76, "Y–Rh": 2.89}, "neighbours": {"La": "3 Rh at 2.76 Å, 3 La at 3.54 Å and 1 Y at 3.75 Å [3 more Rh at 3.64 Å]", "Y": "6 Rh (3 at 2.89 and 3 at 3.03 Å), 3 Y at 3.59 Å and 1 La at 3.75 Å", "Rh": "2 La at 2.76 Å and 4 Y (2 at 2.89 and 2 at 3.03 Å)"}, "shortest_distances_of_other_pairs_Å": {"Rh–Rh": 3.72}, "lowest_mixture_of_other_formulas": [{"formula": "La4Rh3", "space_group": "I-43d", "share_of_atoms": 0.5, "formation_energy_eV_per_atom": -0.736, "structure_is_from": "the Materials Project"}, {"formula": "Y5Rh3", "space_group": "P4/ncc", "share_of_atoms": 0.286, "formation_energy_eV_per_atom": -0.737, "structure_is_by_analogy": true}, {"formula": "YRh", "space_group": "Pm-3m", "share_of_atoms": 0.214, "formation_energy_eV_per_atom": -0.874, "structure_is_from": "the Materials Project"}], "energy_above_that_mixture_meV_per_atom": 10}, "structure": {"cell": {"a": 8.796}, "sites": [["La", "8a", 0.0572, 0.0572, 0.0572], ["Y", "8a", 0.303, 0.303, 0.303], ["Rh", "12b", 0.419, 0, 0.25]], "relaxed_in": "r²SCAN", "before_relaxation": {"source": "a calculated one from the Alexandria database", "space_group": "I2_13", "cell": {"a": 8.82}, "sites": [["La", "8a", 0.0593, 0.0593, 0.0593], ["Y", "8a", 0.3059, 0.3059, 0.3059], ["Rh", "12b", 0.4124, 0, 0.25]]}}, "notes_on_the_results": {"notes": ["The relaxed crystal is itself among the listed phases, one from Alexandria.", "No lower state came from starting with parallel spins."]}, "run_times": {"relaxation_and_ground_state": ["The learned potential PET-MAD, first guess at the structure, which DFT may not use (14 atoms): 15 s on 4 vCPUs (AMD EPYC).", "r²SCAN single point, 5 runs (14 atoms): from 13 s (5×5×5 k-mesh, light settings) to 29 s (256 k-points) on 4 vCPUs (AMD EPYC), summing to 1.7 min.", "r²SCAN relaxation (14 atoms, 5×5×5 k-mesh, 5 steps): 9 s on 16 vCPUs (AMD EPYC).", "r²SCAN single point with band energies (14 atoms, 5×5×5 k-mesh, bands at 59 k-points): 13 s on 16 vCPUs (AMD EPYC).", "Together these used 14 vCPU-minutes."]}}